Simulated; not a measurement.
{"formula": "LiZnNbO4", "space_group": "P4_322", "property": "relaxed structure and ground state", "method": {"name": "HSEsol", "program": "dft", "in_general": "The crystal is relaxed with density functional theory in a plane-wave PAW code, using HSEsol, a hybrid of PBEsol with a quarter of exact exchange at short range, with spin. DFT starts from a learned potential's guess (PET-MAD or PET-OMat) where that lies near the starting structure, and from the starting structure too where the guess goes far. A few collinear magnetic orders are tried wherever a moment survives, and the relaxation keeps the starting symmetry unless such an order lowers it. All this is at 0 K, for perfectly ordered crystals, without zero-point energy, spin–orbit coupling, a Hubbard U or long-range dispersion forces. Here r²SCAN relaxes each crystal first and searches its magnetic orders. HSEsol then relaxes it again on a coarser k-mesh, and its energy is corrected to the usual mesh by the change that r²SCAN shows between the two. In HSE06, where we tested it, that leaves an error of about 2 meV per atom in an insulator, and up to 20 in a metal. Where both functionals give a crystal no moments and a gap of over 0.15 eV, and r²SCAN shows that the coarser mesh displaces its structure, that is corrected in the same way.", "caveats": ["HSEsol keeps HSE06's screening length, which HSE06's authors chose partly by its agreement with 13 solids' measured band gaps, and this crystal may have been among them."]}, "structure": {"cell": {"a": 6.026, "c": 8.302}, "sites": [["Li", "4a", 0, 0.2162, 0], ["Zn", "4c", 0.2583, 0.2583, 0.625], ["Nb", "4b", 0.5, 0.2145, 0], ["O", "8d", 0.0177, 0.264, 0.2534], ["O", "8d", 0.2668, 0.4815, 0.0163]], "relaxed_in": "HSEsol", "starting_structure": "a measured one from the Crystallography Open Database", "before_relaxation": {"space_group": "P4_322", "cell": {"a": 6.08, "c": 8.399}, "sites": [["Li", "4a", 0, 0.2254, 0], ["Zn", "4c", 0.2619, 0.2619, 0.625], ["Nb", "4b", 0.5, 0.2156, 0], ["O", "8d", 0.0186, 0.2637, 0.2549], ["O", "8d", 0.2679, 0.4794, 0.0172]]}}, "values": {"volume_Å3_per_atom": 10.77, "density_g_per_cm3": 5.05, "formation_energy_eV_per_atom": -2.403, "band_gap_eV": 4.62, "least_direct_gap_eV": 4.77, "magnetic_order": "none"}, "measured": ["Measured at an unlisted temperature: a = 6.080 Å and c = 8.399 Å (Marin et al., Journal of Solid State Chemistry 113, 413, 1994; COD 1544336). The relaxed volume is 2.9% smaller. In the measured cell, the relaxed fractional coordinates put every atom within 0.06 Å of its measured place."], "notes_on_the_results": {"notes": ["Relaxed LiZnNbO₄: space group P4_322, 28 atoms in the primitive cell, 10.77 Å³ per atom, 5.05 g/cm³", "Neighbours: Li has 6 O (2 at 1.99, 2 at 2.13 and 2 at 2.27 Å) [LiO₆ octahedron, uneven bonds, angles 79 to 106°]. Zn has 4 O (2 at 1.95 and 2 at 1.96 Å) [ZnO₄ tetrahedron]. Nb has 6 O (2 at 1.85, 2 at 1.97 and 2 at 2.14 Å) [NbO₆ octahedron, uneven bonds, angles 77 to 100°]. O1 has 1 Nb at 1.85 Å, 1 Zn at 1.95 Å and 2 Li at 1.99 and 2.13 Å. O2 has 1 Zn at 1.96 Å, 2 Nb at 1.97 and 2.14 Å and 1 Li at 2.27 Å. The shortest Li–Li distance is 2.78 Å, Li–Nb 2.98 Å, Nb–Nb 3.20 Å, Zn–Nb 3.36 Å, Li–Zn 3.42 Å and Zn–Zn 3.58 Å.", "Formation energy: −2.403 eV per atom, from bcc Li (space group Im-3m), hcp Zn (space group P6_3/mmc), bcc Nb (space group Im-3m) and O₂ molecules.", "Magnetism: no moments.", "r²SCAN had relaxed the crystal to 11.01 Å³ per atom.", "Band gap (HSEsol): 4.62 eV, indirect, from M to Γ. The least direct gap is 4.77 eV, at Γ. On this structure r²SCAN's gap is 3.52 eV, and its least direct gap is 3.68 eV."]}, "run_times": {"this_calculation": ["The learned potential PET-MAD, first guess at the structure, which DFT may not use (28 atoms): 12 s on 4 vCPUs (Intel Xeon).", "r²SCAN single point, 4 runs (28 atoms): from 6 s (18 k-points) to 20 s (150 k-points) on 4 vCPUs (AMD EPYC), summing to 60 s.", "r²SCAN relaxation (28 atoms, 36 k-points, 7 steps): 8 s on 16 vCPUs (AMD EPYC).", "HSEsol relaxation (28 atoms, 18 k-points, 6 steps): 2.3 min on 16 vCPUs (AMD EPYC).", "r²SCAN single point with band energies, 2 runs (28 atoms, 36 k-points): 7 s (bands at 22 k-points) and 18 s (bands at 65 k-points) on 16 vCPUs.", "r²SCAN single point with band energies (28 atoms, 36 k-points, bands at 12 k-points): 11 s on 4 vCPUs (AMD EPYC).", "HSEsol single point with band energies (28 atoms, 3×3×3 k-mesh, bands at 2 k-points): 42 s on 16 vCPUs (AMD EPYC).", "Together these used 63 vCPU-minutes."]}}